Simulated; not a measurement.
{"guest": "N", "face": "RhAl(110)", "about": "N on the face and between the atoms under it. That bears on whether it gathers at the face of a growing film of RhAl, or is buried in it. The face was cut from the crystal with a = 2.99 Å, with Al and Rh outermost.", "coverage": "4 N atoms in the cell, or 5.3 on each nm². One goes under the face while the others stay on their sites.", "method": "Plane-wave PAW DFT in VASP 6.6.1, with its usual datasets at 450 eV. rev-vdW-DF2 made the structures, from the proposals of the learned potential PET-MAD. RPBE, BEEF-vdW and r²SCAN+rVV10 are single points on those, with all lengths scaled to each one's own lattice. The face is an ideal one, in a small cell with no other defect, and energies are electronic unless they say otherwise. The slab is Al36Rh36, 10.7 Å thick with its lowest 24 atoms held, in a cell of 0.76 nm² by 24.1 Å. Its k-mesh is 3×3 for structures and 4×4 shifted for energies, which are extrapolated from a Gaussian smearing of 0.2 eV, and have a dipole correction. The slab's runs have no spin, and each state was tested for a magnet from one start in rev-vdW-DF2. Against rev-vdW-DF2's, lengths are +1.1% in RPBE, +0.7% in BEEF-vdW, -0.5% in r²SCAN+rVV10. A depth is measured from the surface that a ball of radius 4 Å traces as it rolls over the film's nuclei. An atom is on the face where that is negative, shallow down to 2.15 Å, and deep from there to 4.3 Å.", "search": "PET-MAD relaxed 64 layers on the lone atom's sites, and DFT 3 of them. The layer is the lowest whose atoms all stay apart and on the face. The atom that goes under is PET-MAD's most weakly bound, among those whose removal moves no other by over 0.9 Å, if there are any. PET-MAD relaxed 480 starts of that atom, on the face and under it, and found 93 minima that leave the other atoms on their sites. DFT relaxed the lowest few of each zone, and also started in up to three shallow holes where PET-MAD has no minimum. A zone's state is the lowest that ended there. Any structure in which whole planes of the film had slid was set aside, even if lower, since these values are for the unfaulted film. PET-MAD then tried 96 bands between near minima, and 48 pushes of the atom. A top is the highest saddle that DFT converged on the lowest route that was found between two states, and was followed down on both sides. A route may begin at any site on the face whose depth is less than −0.8 Å, since moves along the face are taken to be easier. A lower state or route may exist, and a hop this near the face needn't have the bulk's barrier. Last, as a test, each buried state with a film atom over 0.6 Å off its clean site was shaken at random, by about 0.08 Å an atom, and relaxed again. One such shake can miss an unstable state.", "known_errors": ["Our check against measurements, mostly quoted ones, had only lone atoms in pure metals, with no halogen and only two on a lattice site. It added the interstitials' zero-point energies. For the deepest H's energy against the enthalpy of solution in the bulk, in 14 cases (H), rev-vdW-DF2 was off by a mean 0.11 eV (24% of their mean size), and by 21% in the changes between them, which met our mark. The first figure is 42% in RPBE, 52% in BEEF-vdW and 23% in r²SCAN+rVV10. For the face's state against the deepest, beside the enthalpy of segregation, in 15 cases (C, S, Si and H), rev-vdW-DF2 was off by a mean 0.29 eV (23% of their mean size), and by 56% in the changes between them, which missed our mark. The first figure is 25% in RPBE, 25% in BEEF-vdW and 30% in r²SCAN+rVV10. Those on a lattice site were off by 0.70 eV (50%) and 0.75 eV (79%), against measurements that we had marked beforehand as weak.", "For the barriers against measured ones, most of which are of diffusion in the bulk and were set beside the inner hop's, in 15 cases (C, H, N and O), rev-vdW-DF2 was off by a mean 0.24 eV (18% of their mean size), and by 34% in the changes between them, which missed our mark. The first figure is 17% in RPBE, 19% in BEEF-vdW and 19% in r²SCAN+rVV10.", "In random samples, the differences between a case's states and tops moved by a mean 0.01 eV (1% of their mean size) and at most 0.10 eV, in 174 cases, with two more k-points each way in rev-vdW-DF2. Lone atoms' formation energies then moved by a mean 0.01 eV (1% of their mean size) and at most 0.14 eV, in 171 cases. The Bader charges' grid wasn't tested.", "Our DFT code, a second code with its own datasets, differed on the energies between states and tops by a mean 0.02 eV (1% of their mean size) and at most 0.14 eV, in 122 cases, and in r²SCAN+rVV10 by a mean 0.02 eV (1% of their mean size) and at most 0.15 eV, in 122 cases. It didn't repeat the formation energies.", "On lattice sites, a larger slab moved those differences in rev-vdW-DF2 by a mean 0.11 eV (13% of their mean size) and at most 0.53 eV, in 18 cases, and the formation energies by a mean 0.09 eV (5% of their mean size) and at most 0.59 eV, in 20 cases.", "Between the atoms, a larger slab moved those differences in rev-vdW-DF2 by a mean 0.08 eV (4% of their mean size) and at most 0.37 eV, in 9 cases, and the formation energies by a mean 0.05 eV (4% of their mean size) and at most 0.20 eV, in 9 cases.", "With three times the starts, on the same potential, 1 of 119 states and 1 of 15 tops were new or over 0.05 eV lower."], "states": {"on the face": {"mean_formation_energy_eV": {"from": "NH3 less 3/2 H2, in the gas", "rev-vdW-DF2": 1.11, "RPBE": 1.48, "BEEF-vdW": 1.21, "r²SCAN+rVV10": 1.22, "range": "0.37 eV, 29% of their mean size", "signs": "agree"}, "in_rev-vdW-DF2": {"depth_Å": -1.31, "height_over_the_clean_face's_outermost_atoms_Å": 1.09, "nearest_neighbours_Å": {"Al": [1.84, 1.85], "Rh": [1.98]}, "nearest_other_guest_Å": 3.33, "bader_charge_e": -1.59, "largest_move_of_a_film_atom_Å": 0.58, "strain_energy_of_the_film_without_its_guests_on_the_structures_mesh_eV": 1.44, "wavenumbers_cm-1": "427 490 585"}}, "shallow": {"energy_over_that_on_the_face_eV": {"rev-vdW-DF2": 0.97, "RPBE": 1.18, "BEEF-vdW": 1.11, "r²SCAN+rVV10": 1.06, "range": "0.21 eV, 19% of their mean size", "signs": "agree"}, "in_rev-vdW-DF2": {"depth_Å": 0.8, "height_over_the_clean_face's_outermost_atoms_Å": -0.81, "nearest_neighbours_Å": {"Al": [1.89, 1.96], "Rh": [2.09, 2.11, 2.19, 2.27]}, "nearest_other_guest_Å": 2.97, "bader_charge_e": -1.48, "largest_move_of_a_film_atom_Å": 0.78, "strain_energy_of_the_film_without_its_guests_on_the_structures_mesh_eV": 1.74, "wavenumbers_cm-1": "384 436 604", "it_and_its_neighbours_Å": "N 0.00 0.00 -0.81; Al 0.99 0.36 0.75; Al -1.24 -0.39 -2.29; Rh -0.84 -1.83 -0.23; Rh -1.71 1.10 -0.23; Rh 1.32 -1.09 -2.18; Rh 0.36 1.74 -2.22; N 2.00 -1.08 1.19; N -2.68 -2.51 0.73; N 0.73 2.10 1.15"}}, "deep": {"energy_over_that_on_the_face_eV": {"rev-vdW-DF2": 1.9, "RPBE": 2.11, "BEEF-vdW": 2.08, "r²SCAN+rVV10": 2.12, "range": "0.22 eV, 11% of their mean size", "signs": "agree"}, "in_rev-vdW-DF2": {"depth_Å": 3.04, "height_over_the_clean_face's_outermost_atoms_Å": -3.2, "nearest_neighbours_Å": {"Al": [1.82, 1.83], "Rh": [2.14, 2.14, 2.16, 2.17]}, "nearest_other_guest_Å": 4.42, "bader_charge_e": -1.59, "largest_move_of_a_film_atom_Å": 0.64, "strain_energy_of_the_film_without_its_guests_on_the_structures_mesh_eV": 2.22, "wavenumbers_cm-1": "383 451 774"}}}, "barriers": {"rates": "By transition-state theory for one atom, at kT/h over the highest in free energy of the top and the two states, with no tunnelling or count of equivalent paths. Only that atom vibrates, harmonically and as in rev-vdW-DF2, with modes under 50 cm⁻¹ raised to that. At a top it has the two modes across its own motion.", "°C": [200, 300, 400], "from the face to the shallow state": {"route": "PET-MAD's route has 2 saddles, of which DFT tried the highest 2. DFT tried the tops of 2 routes.", "inward": {"rev-vdW-DF2_zero_point_change_to_the_top_eV": -0.02, "rev-vdW-DF2_prefactor_at_300_°C_per_s": "7.5e+12"}, "top_in_rev-vdW-DF2": {"height_over_the_clean_face's_outermost_atoms_Å": 1.32, "nearest_neighbours_Å": {"Al": [1.85], "Rh": [1.88]}, "nearest_other_guest_Å": 3.05, "bader_charge_e": -1.15, "largest_move_of_a_film_atom_Å": 0.65, "strain_energy_of_the_film_without_its_guests_on_the_structures_mesh_eV": 1.69, "wavenumbers_cm-1": "532 591", "it_and_its_neighbours_Å": "N 0.00 0.00 1.32; Al -1.11 -1.25 0.53; Rh 0.62 0.84 -0.24; N 4.26 -1.37 1.10; N -0.47 -2.94 0.68; N 2.94 1.58 0.84"}, "minima_on_its_two_sides_in_rev-vdW-DF2": {"outer": {"is": "on the face", "depth_Å": -1.33, "eV_against_the_top_on_the_structures_mesh": -1.21}, "inner": {"is": "on the face", "depth_Å": -0.8, "eV_against_the_top_on_the_structures_mesh": -1.28}}}, "from the shallow state to the deep state": {"route": "PET-MAD's route has 11 saddles, of which DFT tried the highest 4. DFT tried the tops of 3 routes.", "inward": {"no_single_barrier_or_rate": "In rev-vdW-DF2 on the structures' mesh, the route passes a minimum 0.89 eV under this state, at a depth of -1.3 Å, from which it has to climb 2.65 eV. That minimum would hold the atom, and the top's height wouldn't give the time that this way takes.", "top_over_this_state_eV": {"rev-vdW-DF2": 1.76, "RPBE": 1.66, "BEEF-vdW": 1.67, "r²SCAN+rVV10": 1.87, "range": "0.21 eV, 12% of their mean size"}}, "outward": {"no_single_barrier_or_rate": "In rev-vdW-DF2 on the structures' mesh, the route passes a minimum 1.83 eV under this state, at a depth of -1.3 Å, from which it has to climb 1.80 eV. That minimum would hold the atom, and the top's height wouldn't give the time that this way takes.", "top_over_this_state_eV": {"rev-vdW-DF2": 0.83, "RPBE": 0.74, "BEEF-vdW": 0.7, "r²SCAN+rVV10": 0.8, "range": "0.13 eV, 17% of their mean size"}}, "top_in_rev-vdW-DF2": {"depth_Å": 2.14, "height_over_the_clean_face's_outermost_atoms_Å": -2.43, "nearest_neighbours_Å": {"Al": [1.81, 1.82], "Rh": [2.04, 2.1, 2.23]}, "nearest_other_guest_Å": 3.58, "bader_charge_e": -1.57, "largest_move_of_a_film_atom_Å": 0.39, "strain_energy_of_the_film_without_its_guests_on_the_structures_mesh_eV": 2.09, "wavenumbers_cm-1": "466 781", "it_and_its_neighbours_Å": "N 0.00 0.00 -2.43; Al -0.91 1.55 -2.16; Al 0.25 -1.78 -2.15; Rh 1.89 0.65 -1.99; Rh -0.47 -0.17 -4.47; Rh -0.24 -0.07 -0.21; N -2.97 1.97 1.04; N 1.76 0.63 0.62; N -1.48 -3.54 0.95"}, "minima_on_its_two_sides_in_rev-vdW-DF2": {"outer": {"is": "shallow", "depth_Å": 1.74, "eV_against_the_top_on_the_structures_mesh": -0.71}, "inner": {"is": "shallow", "depth_Å": 2.08, "eV_against_the_top_on_the_structures_mesh": -0.19}}}}, "doubts": ["Some of these results are doubtful; see the notes after them."], "notes_on_the_results": {"doubts": ["The state on the face isn't the lowest that was found. A structure with two guests bonded lies 1.24 eV lower, in rev-vdW-DF2 on the structures' mesh, and such structures weren't sought for themselves.", "The top before the deep state is mainly a motion of other atoms than the one that goes in, so its prefactors are rough."]}, "run_times": ["rev-vdW-DF2 single points on a crystal at several volumes in VASP (2 atoms): 419 s on 16 vCPUs (AMD EPYC).", "RPBE single points on a crystal at several volumes in VASP (2 atoms): 27 s on 16 vCPUs (AMD EPYC).", "BEEF-vdW single points on a crystal at several volumes in VASP (2 atoms): 402 s on 16 vCPUs (AMD EPYC).", "r²SCAN+rVV10 single points on a crystal at several volumes in VASP (2 atoms): 111 s on 16 vCPUs (AMD EPYC).", "a search with the learned potential PET-MAD, 9 runs (72 to 76 atoms): 18 to 5,262 s each on 16 vCPUs (AMD EPYC, Intel Xeon).", "rev-vdW-DF2 relaxation of a slab in VASP, with the learned potential PET-MAD choosing the steps, 23 runs (72 to 76 atoms): 570 to 2,377 s each on 16 vCPUs (AMD EPYC, Intel Xeon).", "rev-vdW-DF2 single point on a slab in VASP, with Bader's charges by critic2, 9 runs (72 to 76 atoms): 408 to 958 s each on 16 vCPUs (AMD EPYC, Intel Xeon).", "RPBE, BEEF-vdW and r²SCAN+rVV10 single points on a slab in VASP, 6 runs (72 to 76 atoms): 3,312 to 8,220 s each on 16 vCPUs (AMD EPYC, Intel Xeon).", "rev-vdW-DF2 test for spin in VASP (72 atoms): 9,857 s on 16 vCPUs (AMD EPYC).", "rev-vdW-DF2 test for spin, force constants of a guest, and single point without it in VASP, 5 runs (76 atoms): 2,404 to 4,474 s each on 16 vCPUs (AMD EPYC, Intel Xeon).", "rev-vdW-DF2 search for a saddle in VASP, with the learned potential PET-MAD choosing the steps, 9 runs (76 atoms): 1,725 to 4,419 s each on 16 vCPUs (AMD EPYC, Intel Xeon).", "rev-vdW-DF2 relaxations from a saddle's two sides in VASP, with the learned potential PET-MAD choosing the steps, 2 runs (76 atoms): 2,935 to 4,859 s each on 16 vCPUs (AMD EPYC, Intel Xeon).", "rev-vdW-DF2 band between two minima in VASP, with the learned potential PET-MAD choosing the steps, 2 runs (76 atoms): 9,040 to 10,370 s each on 32 vCPUs (Intel Xeon).", "rev-vdW-DF2 relaxation of a molecule, and its single points in four functionals, in VASP, 2 runs (2 to 4 atoms): 132 to 197 s each on 16 vCPUs (AMD EPYC, Intel Xeon)."]}